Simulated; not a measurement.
{"formula": "La3GaO6", "space_group": "Cmc2_1", "property": "point defect", "of": {"defect": "Zr on La's site", "site": ["La", "4a", 0, 0.1053, 0]}, "method": {"name": "r²SCAN supercell at one k-point, searched from several starting structures in PBEsol, relaxed in VASP, given its energies by single points in our DFT code, corrected for its size, and set against HSE06's band edges", "program": "VASP 6.6.1 for the supercells' structures, with our DFT code for their energies, our DFT code for the band edges and the permittivity, and pydefect 0.10.1 for the correction", "known_error": "Twenty donors' levels were 0.15 eV from measured ones on average, but the seven deeper than 0.1 eV were 0.4 off and the worst 1.4; formation energies were 0.5 eV off for Schottky and Frenkel pairs, nearly all in halides, and a like calculation of neutral oxygen vacancies was 0.8 eV off. All those tests but the oxygen vacancies' had VASP's energies for the supercells, and not our DFT code's. The cells weren't relaxed again in our DFT code, which would usually change the energies only slightly."}, "notes": ["Each charge's spin was chosen at a k-point that splits degenerate levels, and in PBEsol unless another came close there, so a higher one may be the true one. Only the nearest neighbours are listed, so longer bonds may be left out. HSE06 often makes so wide a gap too narrow, by a few tenths of an eV or, in the widest, by over 2 eV, so levels may lie further from one edge or both than is given, and one just inside the true gap may be missed. The edges' error also passes into the formation energies of charged states, and of those with a shallow or localised carrier.", "The remaining notes are on the crystal's structure and ground state.", "The gap in r²SCAN is typically 20 to 30% too narrow, by our tests."], "caution": "Some of these results are doubtful; see the notes after them.", "values": {"host_band_gap_eV": 5.48, "stable_charges": [1, -1], "transition_levels": [{"charges": "+1/-1", "above_valence_band_eV": 4.18, "below_conduction_band_eV": 1.3}], "formation_energy_with_fermi_level_at_valence_band_top_eV": {"+1": -2.14, "-1": 6.22}, "formation_energy_with_fermi_level_in_mid_gap_eV": 0.6, "growth_for_these_energies": {"favours_the_defect": "most", "chemical_potentials_from_elements_at_0_K_eV": {"Zr": -4.15, "La": -3.65}, "in_equilibrium_with": ["elemental Ga", "solid La₄Ga₂O₉ from the Materials Project", "solid La₂Zr₂O₇ from the Materials Project"]}}, "structure": {"cell": {"a": 9.404, "b": 11.829, "c": 5.684}, "sites": [["La", "4a", 0, 0.1053, 0], ["La", "8b", 0.1937, 0.3929, 0.0375], ["Ga", "4a", 0, 0.3085, 0.5752], ["O", "4a", 0, 0.286, 0.2537], ["O", "4a", 0, 0.4547, 0.6992], ["O", "8b", 0.1516, 0.2402, 0.7365], ["O", "8b", 0.159, 0.0114, 0.2719]], "relaxed_in": "r²SCAN", "starting_structure": "a calculated one from the Materials Project"}, "ground_state": {"method": "r²SCAN", "program": "our DFT code", "energy_above_hull_meV_per_atom": 0, "magnetic_order": "none"}, "notes_on_the_results": {"notes": ["Charges from +1 to −1 were calculated, in a supercell of 60 atoms whose images lie 9.5 Å apart. There, at one mean-value k-point, away from Γ, VASP relaxed 13 defect structures with PBEsol, and then, with r²SCAN, the best at each charge that the defect held. A relaxation stops, often at its first step in the second functional, once it is predicted to gain under 4 meV more in the first or 8 meV in the second, and that gain is counted. One that runs out of steps may have up to 50 meV left. The size correction (after Kumagai and Oba) uses a static permittivity of 16.4 to 18.5 by axis. Of two sites it is on the one that is lowest at a charge of +1, by 0.03 eV in PBEsol. Its other charges were started only there, and on another site its levels may differ.", "Aligned by the mean electrostatic potential, HSE06's valence-band top lies 0.68 eV below r²SCAN's, and its conduction-band bottom 0.35 eV above r²SCAN's, whose gap is 4.45 eV with the supercell's settings. Unless it is said below, a deep level stays put while those edges move, so its depth changes by that edge's shift.", "The formation energies and levels are from single points in our DFT code with r²SCAN, at the same k-point, on the structures that VASP relaxed: the perfect cell's and the defect's at charges of +1, 0 and −1, and also as the trapped electron distorts it. The elements' energies are our DFT code's too, as the chemical potentials are. The structures, the spins, the orbitals that decide which states count and the relaxation that follows a capture are VASP's. So are r²SCAN's own gap and band edges above.", "The level (+1/−1) takes more than one electron at once (negative U), and there the charge 0 lies 0.28 eV higher with its electron self-trapped (and its self-interaction taken out).", "At a charge of +1, it has 7 O at 2.10 to 2.63 Å, where La had 7 O at 2.41 to 2.61 Å. At a charge of −1, it has 6 O at 1.95 to 2.52 Å, where La had 7 O at 2.41 to 2.61 Å (of which 1 O is now 3.47 Å away), and lies 0.3 Å off the site, and one O atom has moved 1.1 Å towards the defect's site.", "The following capture's numbers are only for information, and aren't settled, since one of its two states is never stable. At a charge of 0 the defect can capture a hole from the valence-band top, which frees 4.46 eV. The atoms then move, by 4.3 amu^½ Å in mass-weighted distance, and give 2.02 eV to phonons, so the emission peaks at 2.43 eV. Of that relaxation, 0.35 eV is the correction for the cell's size, mostly for the ions' polarisation beyond it. The motion and its forces are only those within the cell. By the forces that set off that motion, the phonons' mean energy is 42 meV, and so the Huang–Rhys factor is 48. That makes the band 0.68 eV wide at half its height in the cold, and 0.84 eV at 300 K. The two states' parabolas cross 0.73 eV up, which is the classical barrier to capture without light. Any error in HSE06's gap passes into these energies. This capture is at the level (+1/0), 4.46 eV above the valence-band top and 1.03 eV below the conduction-band bottom. That isn't among the levels above, since the state at a charge of 0 misses being stable by 0.28 eV where it comes nearest. In that state the electron traps itself. 36% of its orbital is on one Ga, with 38% in all on three O nearby. The Ga's 4 bonds to O, of 1.88 Å, lengthen by between 0.05 and 0.56 Å. The Ga moves 0.22 Å relative to those neighbours.", "Where Zr has a partly filled d or f shell, its levels are less sure, since r²SCAN misplaces such a shell. Much of the conduction-band bottom lies on La, whose 4f levels r²SCAN misplaces, so the defect's levels are less sure than usual.", "With the Fermi level at the valence-band top, the formation energy is 2.31 eV at a charge of 0. By these runs that charge is never stable.", "O₂ is taken as no richer than at 1000 K and 1 bar, and all else is at 0 K. With the Fermi level less than 2.14 eV above the valence-band top its energy is below zero, so it would form until it had pushed the Fermi level back."]}, "run_times": {"this_property": ["Our DFT code, r²SCAN single point, 6 runs: from 17 s (20 atoms, 32 k-points) to 74 s (60 atoms, 1 k-point, spin-polarised) on 4 vCPUs, summing to 4.0 min.", "Our DFT code, HSE06 single point with band energies (20 atoms, 16 k-points, bands at 1 k-point): 1.8 min on 16 vCPUs (AMD EPYC).", "Our DFT code, r²SCAN single point with band energies, 2 runs (20 atoms, 54 k-points): 24 s (bands at 4 k-points) and 59 s (bands at 13 k-points) on 4 vCPUs.", "Our DFT code, r²SCAN DFPT Γ-point phonons, permittivity and Born charges with their ground state (20 atoms, 32 k-points, further k-points of its own for the field's response): 55 s on 16 vCPUs (AMD EPYC).", "pydefect, finite-size charge corrections, 22 runs: 2 to 6 s each on 4 vCPUs, summing to 56 s.", "Its runs, timed or not, include those on the perfect crystal, and any on an element, but not those behind its hull of competing phases."]}}